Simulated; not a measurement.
{"formula": "Y5PTe4", "space_group": "I4/mmm", "property": "optical response and colour of a metal", "method": {"name": "r²SCAN+rVV10", "program": "dft", "known_error": "In our tests on 21 metals, its reflectance near 633 nm missed the measured one by 4 percentage points in the median, but by 19 to 28 in copper, TiN and AuAl₂, and in an earlier test by 38 in VN."}, "notes": ["The spectrum is that of independent particles, without local fields or spin–orbit coupling. The free electrons' damping isn't calculated, but taken as 0.1 eV. The transitions between bands are smeared by 0.1 eV, and their lifetimes, which would smooth peaks and dips, are left out.", "A reflectance is a flat surface's at normal incidence, and the colour is that of its mirror reflection in daylight. They and ε are means over polarisations. The film is free-standing and has that mean ε, and the sunlight is AM1.5G. The sphere is far smaller than the wavelength, and a value for a range is a mean over photon energy. The dip is the lowest clear local minimum from 390 to 750 nm, and its place is only rough.", "The lowest plasmon is taken as the first energy at which ε₁ rises through zero with an ε₂ under 2, or under 5 if that zero is sharp. The strongest peak of energy loss can lie far higher."], "values": {"unscreened_plasma_energy_of_free_electrons_eV": 3.75, "least_unscreened_plasma_energy_over_polarisations_eV": 1.47, "polarisation_of_plasmon_and_onset": "across c", "lowest_plasmon_eV": 1.89, "interband_onset_eV": null, "width_of_clear_window_above_plasmon_eV": 0.0, "reflectance_percent": {"450 nm": 25, "550 nm": 20, "633 nm": 22, "650 nm": 25}, "permittivity_at_633_nm": {"ε1": 3.0, "ε2": 5.4}, "dip_in_reflectance": {"wavelength_nm": 570, "reflectance_percent": 19}, "interband_ε2": {"0.5 eV": 17, "0.75 eV": 11, "1 eV": 7.7, "1.25 eV": 7.6, "1.5 eV": 6.7, "2 eV": 5.2, "3 eV": 4.7, "5 eV": 9.1}, "colour_CIELAB": {"L*": 53, "a*": 4, "b*": -6, "C*": 7}, "sunlight_absorbed_by_an_opaque_piece_percent": 56, "daylight_through_a_10_nm_film_percent": 61, "width_of_hyperbolic_range_eV": 0.65, "absorption_of_a_small_sphere_in_water_um2_per_um3": {"400 to 700 nm": 13, "700 to 1350 nm": 17}, "mean_interband_ε2_from_800_to_2500_nm": 9.5}, "structure": {"cell": {"a": 4.217, "c": 31.157}, "sites": [["Y", "2a", 0, 0, 0], ["Y", "4e", 0, 0, 0.211], ["Y", "4e", 0, 0, 0.4143], ["P", "2b", 0, 0, 0.5], ["Te", "4e", 0, 0, 0.102], ["Te", "4e", 0, 0, 0.3098]], "relaxed_in": "r²SCAN+rVV10", "starting_structure": "a guess, made by putting other elements into a known structure and scaling its cell"}, "ground_state": {"method": "r²SCAN+rVV10", "program": "dft", "energy_above_hull_meV_per_atom": 47, "magnetic_order": "none"}, "notes_on_the_results": {"notes": ["The free electrons' plasma energy is 3.75 eV (4.5 across c and 1.5 along c). The plasmon is given for light polarised across c, where the crystal conducts best. With the transitions between bands, the lowest plasmon lies at 1.89 eV, where that polarisation's ε₁ rises through zero and ε₂, with the free electrons' part, is 2.0. With such a loss a zero counts only if its width is under a fifth of its energy, and this one's width is 0.37 eV. By axis, the lowest plasmons are: 1.89 eV across c and none under 8 eV (a zero at 0.41 eV is too damped) along c.", "Up to 8 eV, the mean ε₂ of the transitions between bands has a local peak of 10 at 4.6 eV. For light polarised across c, the ε₂ of the transitions between bands is already over 1 at 0.3 eV, the lowest energy that is looked at, so no onset is given. It is over 1 at the plasmon, so no clear window, in which it would stay under 1, opens there.", "At 633 nm, by axis, ε is 0.70 + 2.1i across c and 7.6 + 12i along c. Depending on the polarisation, it reflects 14% across c and 40% along c, a contrast of 26 points.", "Between 0.5 and 5 eV, a small sphere of it in water absorbs with its most prominent peak at 1.68 eV, where its cross-section for each volume is 49 μm² per μm³ and ε is −3.0 + 2.5i for the polarisation that absorbs most. The sphere's plasmon needs ε₁ near −3.5 and a small ε₂.", "From 0.77 eV to 1.42 eV the crystal is hyperbolic: ε₁ is negative for one polarisation and positive for another, and in both larger in size than ε₂. The loss matters least at 0.81 eV, where ε is −26 + 16i across c and 6.8 + 4.0i along c. Its lower end is set by the positive ε₁, and just beyond it ε is 5.5 + 5.9i along c. Its upper end is set by the positive ε₁, and just beyond it ε is 14 + 14i along c."]}, "run_times": {"this_property": ["r²SCAN+rVV10 single point with independent-particle optics (10 atoms, 200 k-points, 165 bands, k·p interpolation between the k-points): 85 s on 4 vCPUs (AMD EPYC)."]}}